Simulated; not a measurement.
{"formula": "NaPuO3", "space_group": "Pnma", "property": "magnetic ground state among collinear orders", "method": {"name": "r²SCAN", "program": "dft", "known_error": "On compounds of Ce, Yb and the actinides in our tests, it told rightly whether a magnet has a net moment or is an antiferromagnet in 29 of 41, and gave moments to 30 of 43 that have no magnetic order."}, "notes": ["The moments are spins alone, and a site's is that within a sphere whose radius is about 0.4 of its atom's shortest bond.", "A label such as O1 counts that element's sites, in the structure's order.", "The values with spin–orbit coupling rest on a further run, with no atom moved and the spins started along c. All the others leave it out. A small change in an actinide's spin doesn't show that the coupling matters little.", "A partly filled 5f shell has several states in r²SCAN, and a calculation can end in one that is up to 0.1 eV per atom above the lowest, with another gap and another ranking of the magnetic orders.", "The moments on plutonium are the spins alone, without the orbital moment, which opposes the spin and is usually as large or larger. The real moments on plutonium, and their order, may be quite different, or they may vanish.", "r²SCAN puts the filled 5f levels of plutonium too high and the empty ones too low, so the real gap may be much wider than r²SCAN's, as it was by 1.5 to 2 eV in our tests of three dioxides."], "caution": "Some of these results are doubtful; see the notes after them.", "values": {"magnetic_order": "ferromagnetic", "kind_of_order_is_decided_in_this_method": true, "net_moment_μB_per_formula_unit": 3.0, "magnetisation_T": 0.51, "site_moments_μB": {"Pu": 2.75, "O1": -0.1, "O2": -0.08}, "with_spin_orbit": {"sizes_of_spin_moments_μB": {"Pu": 2.56}, "net_spin_moment_μB_per_formula_unit": 2.84}, "without_it_on_the_same_k_points": {"sizes_of_spin_moments_μB": {"Pu": 2.75}, "net_spin_moment_μB_per_formula_unit": 3.0}, "list_of_orders": [{"order": "parallel spins", "energy_meV_per_magnetic_atom": 0}, {"order": "spins opposed in 1/6 of the Pu–Pu pairs at 4.09 Å, half at 5.73 Å and half at 5.84 Å", "energy_meV_per_magnetic_atom": 7.8}, {"order": "spins opposed in 1/3 of the Pu–Pu pairs at 4.09 Å, all at 5.73 Å and all at 5.84 Å", "energy_meV_per_magnetic_atom": 13.8}, {"order": "spins opposed in 1/6 of the Pu–Pu pairs at 4.09 Å, none at 5.73 Å and none at 5.84 Å", "energy_meV_per_magnetic_atom": 14.4}, {"order": "spins opposed in all of the Pu–Pu pairs at 4.09 Å, none at 5.73 Å and none at 5.84 Å", "energy_meV_per_magnetic_atom": 45}]}, "structure": {"cell": {"a": 5.838, "b": 8.195, "c": 5.729}, "sites": [["Na", "4c", 0.0367, 0.25, 0.4899], ["Pu", "4a", 0, 0, 0], ["O", "4c", 0.4573, 0.25, 0.5999], ["O", "8d", 0.2106, 0.5562, 0.6917]], "relaxed_in": "r²SCAN", "starting_structure": "a calculated one from the Open Quantum Materials Database"}, "ground_state": {"method": "r²SCAN", "program": "dft", "energy_above_hull_meV_per_atom": 66}, "notes_on_the_results": {"notes": ["By their coarse meshes of k-points, the list's energies can be several meV off.", "The pairs that O bridges at over 140° are Pu–O–Pu at 4.09 Å (146 to 147°).", "This is the lowest state found from 18 collinear starts. The list's distances and energies, per Pu, are from rougher runs with fewer k-points, on the structure relaxed from parallel spins. With the two compared states relaxed and with the full k-points, the best other state of short period (spins opposed in 1/3 of the pairs at 4.09 Å, all at 5.73 Å and all at 5.84 Å) lies 13.0 meV per Pu higher. An order that turns over less often, as with two layers up and two down, or unevenly, as with one spin in four, lies closer to parallel spins, at +7.7 meV per Pu with the full k-points, but isn't counted as the best other state. The gap depends on the magnetic order: on the k-points of the final runs in r²SCAN, an order with opposed spins at +13.0 meV per Pu has a gap about 0.3 eV wider than the given order's. The list leaves out further states, from +15.0 up."]}}